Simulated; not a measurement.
{"formula": "ZrMnSi", "space_group": "Pnma", "property": "surface energy and work function", "of": {"face": "(0 0 1)", "termination": "Zr, with Si at 0.40 Å beneath it as cut"}, "method": {"name": "r²SCAN on a slab", "program": "dft", "known_error": "In our r²SCAN tests on four faces of Fe and Ni, work functions were 0.25 to 1.0 eV too low, and Fe's mean surface energy matched measurement; other magnets' are untested."}, "notes": ["The slab was started in the crystal's magnetic order, and no other was tried at the face.", "The surface stress is rough: in our test on one face of a metal, it went from 0.8 to 1.9 N/m with the mesh and the thickness.", "The moments are sizes, for each element's outermost atoms, however deep those lie. Each is within a sphere whose radius is about 0.4 of its atom's shortest bond, so a change in that bond at the face changes the value by that alone.", "The cut breaks 23.7 Zr–Mn (3.00 to 3.06 Å), 15.8 Zr–Si (2.80 Å), 7.9 Mn–Si (2.55 Å) and 7.9 Zr–Zr (3.46 Å) bonds per nm², for the two new faces together.", "The slab is bare and stoichiometric. A learned potential (PET-OMat) chose its cut and starting positions, from which r²SCAN relaxed it. A reconstruction may have been missed, and no other thickness was tried.", "The remaining notes are on the crystal's structure and ground state.", "r²SCAN can give a metal moments that are too large, or that the real one lacks, and can choose the wrong order.", "r²SCAN's large moments on Mn made several metals' volumes over 5% too large in our tests."], "caution": "The crystal's structure or ground state is in some doubt; see the notes after the results.", "structure": {"cell": {"a": 6.556, "b": 3.859, "c": 7.702}, "sites": [["Zr", "4c", 0.0228, 0.25, 0.1773], ["Mn", "4c", 0.1459, 0.25, 0.5613], ["Si", "4c", 0.2712, 0.25, 0.8741]], "relaxed_in": "r²SCAN", "starting_structure": "a calculated one from the Materials Project", "slab": {"atoms": 24, "thickness_A": 15.4, "surface_cell": {"a": 3.86, "b": 6.56, "gamma": 90.0}}}, "values": {"surface_energy_J_per_m2": 2.33, "work_function_eV": 3.59, "tensile_surface_stress_averaged_over_directions_N_per_m": 0.8, "outer_atoms_move_out_from_slab_middle_A": {"Zr": -0.13}, "moment_within_spheres_of_topmost_atoms_μB": {"Mn": 3.73}, "their_moment_within_spheres_in_the_crystal_μB": {"Mn": 3.23}}, "ground_state": {"method": "r²SCAN", "program": "dft", "energy_above_hull_meV_per_atom": 0, "magnetic_order": "antiferromagnetic"}, "notes_on_the_results": {"notes": ["The remaining notes are on the crystal's structure and ground state.", "Only estimates put some other structures of this formula higher, so one may still be lower. They rest partly on a stored DFT result in the DFT code's r²SCAN+rVV10, shifted by a fit to the scale of the DFT code's r²SCAN, and partly on a structure that a learned potential relaxed, and DFT didn't."]}, "run_times": {"this_property": ["The learned potential PET-OMat, first guess at the structure, which DFT may not use (12 atoms): 9 s on 4 vCPUs (Intel Xeon).", "The learned potential PET-OMat, screening and relaxations of candidate slabs, 3 runs (at most 96 atoms): from 39 s (1 face) to 3.0 min (13 faces) on 16 vCPUs, summing to 4.3 min.", "r²SCAN relaxation in a fixed cell, 3 runs (spin-polarised, cell with vacuum): from 2.1 min (24 atoms, 60 k-points, 6 steps) to 6.8 min (36 atoms, 40 k-points, 6 steps) on 16 vCPUs, summing to 11 min.", "r²SCAN single point, 5 runs (spin-polarised): from 43 s (12 atoms, 1,134 k-points) to 5.8 min (36 atoms, 84 k-points, cell with vacuum) on 16 vCPUs, summing to 12 min.", "r²SCAN single point (12 atoms, 1,092 k-points, spin-polarised): 7.1 min on 4 vCPUs (Intel Xeon Platinum 8375C).", "Together these used 7.9 vCPU-hours.", "These runs were for 3 cuts of its faces together."]}}